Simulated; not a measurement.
{"formula": "Na2BaV2O7", "space_group": "R32", "property": "spin–orbit splittings at the band edges", "method": {"name": "r²SCAN with spin–orbit coupling", "program": "dft", "known_error": "In our tests on 11 semiconductors with no atom heavier than tellurium, r²SCAN's split-off energies were typically 5% under the measured ones (in Carrier and Wei, arXiv:cond-mat/0403409), while its gaps are usually too narrow, and its spin splittings have had only one test against measurement (Sakano et al., arXiv:1205.3005)."}, "notes": ["The bands, and so the gap, were made self-consistent with spin–orbit coupling, with no atom moved.", "Coordinates of k are in the reciprocal axes of the conventional cell.", "The remaining notes are on the crystal's structure and ground state.", "In a chromate or an alkali metal's vanadate, the gap in r²SCAN can be too wide, as four were by 15 to 23% in our tests."], "values": {"r²SCAN_gap_without_the_coupling_eV": 4.0, "r²SCAN_gap_with_the_coupling_eV": 3.99, "valence_top_at": "near k = (0.49, 0.03, 0.5)", "conduction_bottom_at": "near k = (0, 0, 0.25)", "valence_spin_splitting_meV": 3, "valence_spin_splitting_coefficient_α_eV_Å": 0.05, "conduction_spin_splitting_meV": 13, "conduction_spin_splitting_coefficient_α_eV_Å": 0.22}, "structure": {"cell": {"a": 5.831, "c": 23.851}, "sites": [["Na", "6c", 0, 0, 0.2392], ["Ba", "3a", 0, 0, 0], ["V", "6c", 0, 0, 0.425], ["O", "3b", 0, 0, 0.5], ["O", "18f", 0.0013, 0.2748, 0.5976]], "relaxed_in": "r²SCAN", "starting_structure": "a calculated one from the Alexandria database"}, "ground_state": {"method": "r²SCAN", "program": "dft", "energy_above_hull_meV_per_atom": 80, "magnetic_order": "none"}, "notes_on_the_results": {"notes": ["Without the coupling, neither edge is a threefold level that lies clear of the other bands, so no split-off energy is given.", "Spins at the valence edge: the band's two branches lie 3.2 meV apart. The edge lies 0.030 Å⁻¹ from the zone-boundary point k = (0.5, 0, 0.5), where time reversal makes them meet, and under 1 meV higher than the band there. Near that point they part by 2αk, with a linear coefficient α of 0.05 eV Å along [0 1 0], under 0.05 along [2 1 −2], and next to nothing at right angles to both. The spins point towards the point or away from it, in a radial pattern, one way where k lies roughly along [3 1 1] and the other way where it lies across that. Their component along any one axis makes up at most 85% of their squared length, with each direction of k weighted by its splitting squared. The points that are equivalent to it, or nearly, have other axes, and over them all the share is 47%. Rashba's pattern makes up 1% of the spins' squared length, with the same weights.", "Spins at the conduction edge: the band's two branches lie 13 meV apart. The edge lies 0.066 Å⁻¹ from Γ, where time reversal makes them meet, and 5.6 meV lower than the band there. Near Γ they part by 2αk, with a linear coefficient α of 0.22 eV Å along [0 0 1] and next to nothing across it. The spins keep mostly to one axis, along [0 0 1]. Their component along it makes up 100% of their squared length, with each direction of k weighted by its splitting squared. Rashba's pattern makes up 0% of the spins' squared length, with the same weights."]}, "run_times": {"this_property": ["r²SCAN+SOC single point with band energies (12 atoms, 49 k-points, with a search for the band edges over many further k-points): 32 s on 16 vCPUs (Intel Xeon)."]}}